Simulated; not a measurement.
{"formula": "LiEuNiF6", "space_group": "P-31c", "property": "band gap", "method": {"name": "HSE06, without phonons or spin–orbit coupling", "program": "dft", "known_error": "In our tests on 44 magnetic insulators of 3d metals, HSE06 missed the measured gap, mostly an edge of absorption, by 0.7 eV on average, and was usually too wide."}, "notes": ["Whether the gap is direct is judged in the zone of the magnetic cell, which is twice as large as the crystal's primitive cell and folds its bands.", "Excitations within a partly filled d shell can absorb light far below this gap.", "HSE06 with spin–orbit coupling isn't set up here for magnets.", "Spin–orbit coupling, which is left out, splits a partly filled f shell, and may change this gap markedly.", "The remaining notes are on the crystal's structure and ground state.", "r²SCAN puts Eu's filled 4f levels too high, which narrows the gap of a compound of divalent Eu or closes it, and its volume can be 5% too small. It also binds trivalent Eu too weakly, by about 0.6 eV for each Eu atom beyond its usual error, in our test against measurement.", "r²SCAN+U can choose the wrong magnetic order, or give one to a crystal that really has none."], "caution": "The crystal's structure or ground state is in some doubt; see the notes after the results.", "values": {"band_gap_eV": 3.39, "gap_type": "direct", "least_direct_gap_eV": 3.39, "band_gap_with_spin_orbit_eV": null, "sizes_of_the_largest_moments_within_atomic_spheres_μB": {"Eu": 5.87, "Ni": 1.76}}, "structure": {"cell": {"a": 5.109, "c": 9.942}, "sites": [["Li", "2c", "1/3", "2/3", 0.25], ["Eu", "2b", 0, 0, 0], ["Ni", "2d", "2/3", "1/3", 0.25], ["F", "12i", 0.0024, 0.3523, 0.6371]], "relaxed_in": "r²SCAN+U (U = 2.4 eV on Ni)", "starting_structure": "a calculated one from the Open Quantum Materials Database"}, "ground_state": {"method": "r²SCAN+U", "program": "dft", "energy_above_hull_meV_per_atom": 41, "band_gap_eV": 0.81, "magnetic_order": "antiferromagnetic", "kind_of_order_is_decided_in_this_method": false}, "notes_on_the_results": {"notes": ["The remaining notes are on the crystal's structure and ground state.", "Its Eu has a moment of about 6 μB, which marks it as trivalent, or nearly so. The real trivalent ion has no moment in its ground state, since its orbital moment, which is left out here, cancels its spin. r²SCAN+U also puts its one empty majority-spin 4f level at or just above the Fermi level, which closes any real gap or makes it far too narrow.", "The magnetic order is undecided, since the lowest states are too close to rank with confidence.", "In its magnetic order, a distortion strains the crystal by up to 1.1% and shifts atoms by up to 0.02 Å, which is averaged out in the structure that is given."]}, "run_times": {"this_property": ["HSE06 single point with band energies (36 atoms, 16 k-points, bands at 7 k-points, spin-polarised): 2.5 min on 16 vCPUs (Intel Xeon)."]}}